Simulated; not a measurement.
{"formula": "CsHS2O6F2", "space_group": "C2/c", "property": "phonon spectrum", "method": {"name": "harmonic phonons by finite displacements in r²SCAN", "program": "Our DFT code for the forces and phonopy 4.13 for the interpolation, with our own scripts for the force constants and sums", "known_error": "In our tests of r²SCAN, 11 of 136 crystals with a measured structure had an imaginary mode, and in 7 crystals whose lowest mode was at 20i to 73i cm⁻¹, VASP's lay within 9 cm⁻¹ of it."}, "notes": ["The force constants are from frozen waves at 6 distinct wavevectors, on a superlattice that is at least 15 Å across.", "The LO–TO splitting is from Born charges and ε∞ found by perturbation theory in our DFT code with r²SCAN.", "The optical frequencies at Γ are without the shift of the longitudinal modes.", "The zone's boundary is listed only where a wave doubles the cell.", "The dispersion's lines are in the reciprocal axes of the conventional cell, and run from Γ up to the wave that doubles the primitive cell. A point with * is interpolated, which is least sure for the lowest branches, and can make a real mode imaginary. At ζ = 0 the longitudinal modes have their shift for that direction.", "A negative frequency is an imaginary one.", "Wavevectors q are in the reciprocal axes of the conventional cell.", "The remaining notes are on the crystal's structure and ground state.", "The gap in r²SCAN is typically 20 to 30% too narrow, by our tests."], "caution": "Some of these results are doubtful; see the notes after them.", "structure": {"cell": {"a": 13.642, "b": 7.655, "c": 9.483, "beta": 129.38}, "sites": [["Cs", "4e", 0, 0.1156, 0.25], ["H", "4c", 0.25, 0.25, 0], ["S", "8f", 0.1711, 0.3474, 0.7179], ["O", "8f", 0.0768, 0.2142, 0.6455], ["O", "8f", 0.2193, 0.3853, 0.6245], ["O", "8f", 0.2263, 0.1641, 0.0811], ["F", "8f", 0.1015, 0.4784, 0.2015]], "relaxed_in": "r²SCAN", "starting_structure": "a calculated one from the Materials Project"}, "values": {"has_imaginary_modes": true, "most_imaginary_frequency_cm-1": -299, "most_imaginary_at": "Γ", "highest_frequency_cm-1": 1511, "optical_frequencies_at_gamma_cm-1": [-299, -217, -29, -25, 36, 44, 49, 49, 51, 58, 59, 62, 65, 69, 71, 75, 75, 78, 82, 84, 89, 94, 97, 99, 107, 122, 126, 291, 296, 386, 388, 389, 391, 398, 398, 449, 451, 538, 540, 542, 544, 554, 554, 575, 580, 640, 653, 695, 699, 757, 768, 794, 798, 1057, 1066, 1070, 1073, 1079, 1085, 1241, 1265, 1353, 1358, 1365, 1374, 1378, 1383, 1498, 1501], "highest_longitudinal_frequency_at_gamma_cm-1": 1511, "frequencies_at_zone_boundary_cm-1": {"q = (1/2, 1/2, 0)": [-253, -42, 29, 29, 32, 35, 37, 37, 40, 50, 51, 56, 56, 60, 62, 66, 68, 74, 75, 75, 77, 78, 81, 93, 94, 102, 105, 122, 126, 272, 295, 296, 387, 388, 390, 391, 398, 403, 451, 452, 541, 541, 542, 543, 554, 554, 578, 578, 647, 674, 697, 698, 762, 771, 793, 800, 1061, 1061, 1068, 1070, 1082, 1087, 1253, 1255, 1353, 1361, 1367, 1374, 1387, 1400, 1499, 1506], "q = (1/2, 1/2, 1/2)": [-231, 6, 27, 33, 35, 36, 38, 42, 43, 50, 54, 56, 58, 61, 62, 64, 66, 67, 77, 78, 79, 79, 86, 88, 95, 102, 117, 121, 127, 294, 295, 311, 387, 387, 390, 391, 398, 408, 450, 453, 541, 542, 542, 542, 554, 555, 578, 578, 645, 667, 697, 699, 754, 767, 796, 850, 1060, 1062, 1068, 1073, 1082, 1100, 1248, 1258, 1355, 1361, 1366, 1380, 1382, 1404, 1497, 1506], "q = (1, 0, 1/2)": [-161, -161, 12, 12, 34, 34, 38, 38, 48, 48, 51, 51, 54, 54, 62, 62, 69, 69, 75, 75, 81, 81, 92, 92, 101, 101, 112, 112, 126, 126, 294, 294, 387, 387, 390, 390, 400, 400, 451, 451, 539, 539, 544, 544, 556, 556, 577, 577, 648, 648, 697, 697, 759, 759, 826, 826, 1063, 1063, 1070, 1070, 1094, 1094, 1250, 1250, 1357, 1357, 1366, 1366, 1406, 1406, 1505, 1505], "q = (1, 0, 0)": [-116, -53, 10, 16, 41, 43, 46, 46, 47, 49, 54, 55, 55, 59, 65, 68, 69, 69, 78, 79, 81, 81, 82, 83, 95, 105, 118, 129, 151, 293, 297, 327, 387, 387, 389, 393, 400, 408, 452, 453, 538, 539, 544, 544, 554, 554, 575, 582, 654, 670, 697, 699, 740, 774, 786, 814, 1058, 1064, 1065, 1069, 1081, 1094, 1249, 1262, 1348, 1356, 1366, 1389, 1391, 1395, 1495, 1510], "q = (0, 0, 1/2)": [-27, -27, -17, -17, 25, 25, 31, 31, 48, 48, 61, 61, 63, 63, 72, 72, 76, 76, 78, 78, 80, 80, 87, 87, 102, 102, 119, 119, 294, 294, 368, 368, 387, 387, 392, 392, 436, 436, 453, 453, 539, 539, 543, 543, 555, 555, 582, 582, 690, 690, 705, 705, 752, 752, 829, 829, 1061, 1061, 1068, 1068, 1085, 1085, 1265, 1265, 1356, 1356, 1371, 1371, 1381, 1381, 1501, 1501]}, "dispersion_cm-1": {"(ζ, 0, 0)": {"ζ = 0": [-217, -149, -28, -25, 0, 0, 0, 36, 44, 49, 51, 52, 58, 59, 62, 65, 71, 71, 75, 75, 78, 82, 84, 94, 97, 99, 106, 122, 126, 191, 291, 296, 386, 388, 389, 391, 398, 402, 449, 451, 538, 540, 543, 544, 554, 554, 575, 580, 646, 653, 695, 699, 757, 768, 794, 798, 1057, 1066, 1070, 1073, 1082, 1085, 1241, 1265, 1353, 1365, 1365, 1378, 1383, 1385, 1501, 1507], "ζ = 1/2*": [-139, -83, -20, -12, 20, 26, 33, 35, 46, 50, 53, 54, 58, 61, 63, 64, 65, 73, 75, 77, 82, 83, 91, 91, 97, 106, 118, 128, 180, 206, 293, 297, 387, 388, 390, 391, 399, 401, 451, 452, 538, 539, 544, 544, 553, 554, 574, 581, 649, 659, 696, 701, 751, 769, 789, 806, 1057, 1065, 1067, 1071, 1082, 1090, 1245, 1264, 1351, 1358, 1367, 1377, 1389, 1393, 1499, 1509], "ζ = 1": [-116, -53, 10, 16, 41, 43, 46, 46, 47, 49, 54, 55, 55, 59, 65, 68, 69, 69, 78, 79, 81, 81, 82, 83, 95, 105, 118, 129, 151, 293, 297, 327, 387, 387, 389, 393, 400, 408, 452, 453, 538, 539, 544, 544, 554, 554, 575, 582, 654, 670, 697, 699, 740, 774, 786, 814, 1058, 1064, 1065, 1069, 1081, 1094, 1249, 1262, 1348, 1356, 1366, 1389, 1391, 1395, 1495, 1510]}, "(0, ζ, 0)": {"ζ = 0": [-299, -52, -29, -25, 0, 0, 0, 36, 44, 49, 49, 51, 58, 59, 63, 68, 69, 71, 75, 78, 78, 82, 89, 94, 97, 99, 107, 122, 126, 237, 291, 296, 386, 389, 390, 391, 398, 399, 449, 451, 540, 542, 542, 544, 554, 555, 575, 580, 640, 695, 699, 711, 757, 768, 794, 802, 1057, 1066, 1070, 1073, 1079, 1093, 1241, 1265, 1355, 1358, 1365, 1374, 1378, 1420, 1498, 1507], "ζ = 1/2*": [-121, -111, 24, 28, 31, 38, 39, 41, 43, 49, 51, 53, 56, 57, 61, 63, 67, 69, 73, 78, 81, 82, 88, 90, 101, 107, 121, 124, 156, 163, 294, 295, 387, 388, 390, 391, 399, 399, 450, 453, 541, 541, 542, 543, 554, 554, 578, 579, 649, 670, 697, 699, 760, 771, 793, 805, 1060, 1062, 1069, 1071, 1084, 1085, 1251, 1257, 1354, 1355, 1372, 1379, 1380, 1404, 1497, 1507], "ζ = 1": [-116, -53, 10, 16, 41, 43, 46, 46, 47, 49, 54, 55, 55, 59, 65, 68, 69, 69, 78, 79, 81, 81, 82, 83, 95, 105, 118, 129, 151, 293, 297, 327, 387, 387, 389, 393, 400, 408, 452, 453, 538, 539, 544, 544, 554, 554, 575, 582, 654, 670, 697, 699, 740, 774, 786, 814, 1058, 1064, 1065, 1069, 1081, 1094, 1249, 1262, 1348, 1356, 1366, 1389, 1391, 1395, 1495, 1510]}, "(0, 0, ζ)": {"ζ = 0": [-217, -29, -25, 0, 0, 0, 36, 44, 48, 49, 51, 53, 59, 62, 65, 67, 71, 75, 75, 75, 78, 82, 84, 94, 97, 99, 107, 122, 126, 291, 296, 386, 388, 389, 391, 391, 398, 449, 451, 522, 538, 540, 544, 544, 554, 569, 575, 580, 653, 695, 699, 713, 757, 768, 798, 948, 1057, 1068, 1070, 1073, 1085, 1104, 1241, 1265, 1353, 1359, 1365, 1377, 1378, 1383, 1499, 1501], "ζ = 1/4*": [-77, -28, -26, 14, 17, 29, 33, 34, 43, 48, 53, 56, 59, 64, 68, 70, 72, 75, 75, 80, 80, 82, 91, 93, 99, 106, 121, 122, 194, 292, 296, 386, 388, 388, 391, 392, 399, 451, 451, 504, 538, 539, 544, 544, 554, 560, 580, 581, 661, 695, 701, 714, 754, 762, 801, 906, 1058, 1065, 1068, 1071, 1084, 1093, 1253, 1266, 1354, 1358, 1366, 1375, 1379, 1382, 1500, 1501], "ζ = 1/2": [-27, -27, -17, -17, 25, 25, 31, 31, 48, 48, 61, 61, 63, 63, 72, 72, 76, 76, 78, 78, 80, 80, 87, 87, 102, 102, 119, 119, 294, 294, 368, 368, 387, 387, 392, 392, 436, 436, 453, 453, 539, 539, 543, 543, 555, 555, 582, 582, 690, 690, 705, 705, 752, 752, 829, 829, 1061, 1061, 1068, 1068, 1085, 1085, 1265, 1265, 1356, 1356, 1371, 1371, 1381, 1381, 1501, 1501]}}, "density_of_states": {"bin_width_cm-1": 100, "percent_of_modes": [31, 6, 3, 8, 4, 11, 5, 4, 2, 0, 8, 0, 3, 8, 2, 2], "percent_imaginary": 3.5}, "mean_frequency_cm-1": null, "zero_point_energy_meV_per_atom": null, "vibrational_entropy_J_per_K_mol_atoms": null, "isochoric_heat_capacity_J_per_K_mol_atoms": null}, "ground_state": {"method": "r²SCAN", "program": "our DFT code", "energy_above_hull_meV_per_atom": 0, "magnetic_order": "none"}, "notes_on_the_results": {"notes": ["There are imaginary modes at 6 of the 6 wavevectors that were calculated. The lowest calculated mode is 299i cm⁻¹ at Γ. It has 51% of its kinetic energy on H, 30% on S and 14% on O. H moves furthest. So the crystal would distort at 0 K, unless zero-point motion prevents it. Heat can make such a structure stable, which harmonic phonons can't show.", "The sums over the modes don't count as values, since they need every mode to be real. With every imaginary mode, which is 3.5% of all, taken as a real one of the same size, the sums over the zone give a mean frequency of 510 cm⁻¹, a zero-point energy of 94.8 meV per atom, and at 298 K an entropy of 25.7 and a heat capacity of 16.0 J/(K·mol of atoms). The lowest gap in the spectrum runs from 522 to 538 cm⁻¹."]}, "run_times": {"this_property": ["Our DFT code, r²SCAN single point, 41 runs (24 atoms, 32 k-points): 17 to 28 s each on 4 vCPUs (AMD EPYC), summing to 15 min.", "Our DFT code, r²SCAN single point, 131 runs (48 atoms, 16 k-points): 9 to 24 s each on 16 vCPUs (AMD EPYC), summing to 38 min.", "Our DFT code, r²SCAN DFPT permittivity and Born charges with their ground state (24 atoms, 3×3×3 k-mesh, further k-points of its own for the field's response): 18 s on 16 vCPUs (AMD EPYC).", "phonopy, phonon spectrum and thermal properties from given force constants (24 atoms): 10 s on 4 vCPUs (AMD EPYC).", "phonopy, phonon density of states from given force constants (24 atoms): 5 s on 4 vCPUs (AMD EPYC).", "phonopy, phonon dispersion from given force constants (24 atoms): 2 s on 4 vCPUs (AMD EPYC).", "Together these used 11 vCPU-hours."]}}